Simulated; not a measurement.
{"formula": "Cs5AtBr4", "space_group": "Immm", "property": "relaxed structure and formation energy", "method": {"name": "r²SCAN+rVV10", "program": "our DFT code", "known_error": "On compounds with a large volume per atom in our tests, it missed measured formation enthalpies by 0.06 eV per atom and volumes by 1.7% on average."}, "notes": ["A learned potential took the relaxation's first steps, and DFT finished it. No distortion of lower symmetry was looked for, except any that an order of spins or orbitals brings, so the crystal may be unstable against one.", "The values with spin–orbit coupling rest on a further run, with no atom moved. All the others leave it out. In our tests on six compounds, our DFT code and VASP differed by 0.01 eV per atom on average in the coupling's effect on the formation energy.", "The hull is built from a list of measured and predicted phases of these elements, in the same method. Most of those were relaxed by a learned potential and then loosely by DFT, which in a few left the potential's cell as it was.", "A label such as Cs1 counts that element's sites, in the structure's order.", "The formation energy is relative to bcc Cs, solid At₂ (a calculated form, as the solid has never been made) and solid Br₂.", "Our list of phases has no other structure of this formula, so none was compared.", "Nearly all the compounds of At from which the hull is built are copies of like elements' compounds, so a missing competing phase is likelier than usual.", "Spin–orbit coupling, left out unless a result names it, is strong in At. In our r²SCAN tests it raised four astatides' formation energies by 0.2 eV per At atom, lowered KAtF₄'s by as much, and narrowed the astatides' gaps by up to 0.9 eV.", "Astatine has no stable isotope, so this crystal is radioactive.", "The gap in r²SCAN+rVV10 is typically 20 to 30% too narrow, by our tests.", "With spin–orbit coupling a gap in r²SCAN+rVV10 is usually too narrow, so it needn't be nearer the real one than the gap without."], "structure": {"cell": {"a": 5.182, "b": 7.381, "c": 25.962}, "sites": [["Cs", "2a", 0, 0, 0], ["Cs", "4i", 0, 0, 0.1972], ["Cs", "4i", 0, 0, 0.3896], ["At", "2d", 0.5, 0, 0.5], ["Br", "4j", 0.5, 0, 0.1002], ["Br", "4j", 0.5, 0, 0.2942]], "relaxed_in": "r²SCAN+rVV10", "before_relaxation": {"source": "a guess, made by putting other elements into another crystal's structure, with its cell estimated from like compounds, by learned potentials and a fit to DFT's volumes", "space_group": "Immm", "cell": {"a": 5.237, "b": 7.469, "c": 26.435}, "sites": [["Cs", "2a", 0, 0, 0], ["Cs", "4i", 0, 0, 0.1967], ["Cs", "4i", 0, 0, 0.3886], ["At", "2d", 0.5, 0, 0.5], ["Br", "4j", 0.5, 0, 0.1008], ["Br", "4j", 0.5, 0, 0.2938]]}}, "values": {"formation_energy_eV_per_atom": -1.918, "energy_above_hull_meV_per_atom": 52, "band_gap_eV": 3.97, "gap_is_direct": false, "least_direct_gap_eV": 4.01, "density_g_per_cm3": 3.99, "volume_Å3_per_atom": 49.65, "magnetic_order": "none", "formation_energy_with_spin_orbit_eV_per_atom": -1.895, "band_gap_with_spin_orbit_eV": 3.29, "least_direct_gap_with_spin_orbit_eV": 3.29, "dimensions_of_bonding": 3, "is_polar": false, "nearest_neighbours_Å": {"Cs–Br": 3.59, "Cs–At": 3.69}, "neighbours": {"Cs1": "4 Br at 3.67 Å and 2 At at 3.69 Å [CsBr₄At₂ octahedron]", "Cs2": "6 Br (4 at 3.61 and 2 at 3.70 Å) [CsBr₆ octahedron]", "Cs3": "4 Br (2 at 3.59 and 2 at 3.70 Å) and 2 At at 3.86 Å [CsBr₄At₂ octahedron, angles 84 to 93°]", "At": "6 Cs (2 at 3.69 and 4 at 3.86 Å)", "Br1": "6 Cs (2 at 3.61, 2 at 3.67 and 2 at 3.70 Å)", "Br2": "6 Cs (2 at 3.59, 2 at 3.61 and 2 at 3.70 Å)"}, "lowest_mixture_of_other_formulas": [{"formula": "CsBr", "space_group": "Pm-3m", "share_of_atoms": 0.8, "formation_energy_eV_per_atom": -2.06, "structure_is_from": "the Materials Project"}, {"formula": "CsAt", "space_group": "Pm-3m", "share_of_atoms": 0.2, "formation_energy_eV_per_atom": -1.614, "structure_is_by_analogy": true}], "energy_above_that_mixture_meV_per_atom": 52}, "notes_on_the_results": {"notes": ["The relaxed crystal is itself among the listed phases, one built by analogy with a form of Cs₅IBr₄.", "No moments survive from a start with parallel spins.", "The band gap is indirect, from the zone-boundary point k = (0.5, 0, 0.5) to Γ. The least direct gap lies at Γ. Here k is in the reciprocal axes of the conventional cell."]}, "run_times": {"relaxation_and_ground_state": ["The learned potential PET-MAD, first guess at the structure, which DFT may not use (10 atoms): 12 s on 4 vCPUs (AMD EPYC).", "Our DFT code, r²SCAN+rVV10 single point, 2 runs (10 atoms): 29 s (15 k-points) and 1.9 min (25 k-points, spin-polarised) on 4 vCPUs (Intel Xeon).", "Our DFT code, r²SCAN+rVV10 relaxation, 2 runs (10 atoms): 29 s (80 k-points, 2 steps) and 2.2 min (25 k-points, 11 steps) on 16 vCPUs (Intel Xeon).", "Our DFT code, r²SCAN+rVV10 single point with band energies (10 atoms, 25 k-points, bands at 36 k-points): 14 s on 16 vCPUs (Intel Xeon).", "Our DFT code, r²SCAN+rVV10 single point with band energies (10 atoms, 25 k-points, bands at 10 k-points): 31 s on 4 vCPUs (Intel Xeon).", "Our DFT code, r²SCAN+rVV10+SOC single point with band energies, 2 runs (10 atoms, 15 k-points): 51 s (bands at 9 k-points) and 4.8 min (with a search for the band edges over many further k-points) on 16 vCPUs (Intel Xeon).", "Together these used 2.5 vCPU-hours."]}}